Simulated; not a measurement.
{"formula": "VIr5Ga4", "space_group": "P4/mmm", "property": "magnetic ground state among collinear orders", "method": {"name": "r²SCAN", "program": "dft", "known_error": "On metals of V to Ni other than oxides and halides in our tests, it told rightly whether a magnet has a net moment or is an antiferromagnet in 82 of 96, made strong magnets' net moments 14% too large on average, and gave moments to 13 of 22 that have no magnetic order. Its competing phases and elements may have used any of our builds. Put on one zero, their energies agreed within 0.13 meV per atom in nine of ten, but about one magnetic run in fifty ended in another state."}, "notes": ["The moments are spins alone, and a site's is that within a sphere whose radius is about 0.4 of its atom's shortest bond.", "The values with spin–orbit coupling rest on a further run, with no atom moved and the spins started along c. All the others leave it out.", "Plain r²SCAN's moments in the antiferromagnetic metals that we tested were about right where the measured ones are large, but 1 to 2 μB too high where those are about 2 μB or less. Plain r²SCAN also gives moments, small or large, to many metals that have no magnetic order."], "caution": "Some of these results are doubtful; see the notes after them.", "structure": {"cell": {"a": 2.898, "c": 16.497}, "sites": [["V", "1a", 0, 0, 0], ["Ir", "1d", 0.5, 0.5, 0.5], ["Ir", "2h", 0.5, 0.5, 0.1045], ["Ir", "2h", 0.5, 0.5, 0.3027], ["Ga", "2g", 0, 0, 0.2039], ["Ga", "2g", 0, 0, 0.4014]], "relaxed_in": "r²SCAN", "starting_structure": "a calculated one from the Alexandria database"}, "values": {"magnetic_order": "antiferromagnetic", "kind_of_order_is_decided_in_this_method": true, "net_moment_μB_per_formula_unit": 0.0, "site_moments_μB": {"V": [0.92, -0.92]}, "with_spin_orbit": {"sizes_of_spin_moments_μB": {"V": 0.9}}, "without_it_on_the_same_k_points": {"sizes_of_spin_moments_μB": {"V": 0.91}}, "list_of_orders": [{"order": "spins opposed in none of the V–V pairs at 2.90 Å and all at 16.49 Å", "energy_meV_per_magnetic_atom": -0.4}, {"order": "parallel spins", "energy_meV_per_magnetic_atom": 0}, {"order": "spins opposed in none of the V–V pairs at 2.90 Å and half at 16.49 Å", "energy_meV_per_magnetic_atom": 1.6}, {"order": "the ground state's order (spins opposed in half of the V–V pairs at 2.90 Å and none at 16.49 Å)", "energy_meV_per_magnetic_atom": 1.7}, {"order": "spins opposed in all of the V–V pairs at 2.90 Å and none at 16.49 Å (0.4 μB on V)", "energy_meV_per_magnetic_atom": 54}]}, "ground_state": {"method": "r²SCAN", "program": "dft", "energy_above_hull_meV_per_atom": 68}, "notes_on_the_results": {"notes": ["By their coarse meshes of k-points, the list's energies can be several meV off.", "Spins are opposed in half of the V–V pairs at 2.90 Å and in half at 4.10 Å. The spins form (110) layers 2.0 Å apart, two up and two down.", "This is the lowest state found from 11 collinear starts. The list's distances and energies, per V, are from rougher runs with fewer k-points, on the structure relaxed from parallel spins. With the two compared states relaxed and with the full k-points, this state lies 6.3 meV per V below parallel spins. The order that is lowest in the list ends 4.3 meV per V above this one. The list leaves out further states, from +9.4 up.", "By our own fit to the orders' energies, the couplings compete. So a non-collinear order, which this search leaves out, may be lower.", "In its magnetic order, a distortion shifts atoms by up to 0.04 Å, which is averaged out in the structure that is given."]}}